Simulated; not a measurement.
{"material": "A free film of monoclinic (P2₁/c) ZrO2 with (011) faces, 16 layers of cations thick, at its crystal's own lattice, bare", "series": ["A free film of monoclinic (P2₁/c) ZrO2 with (011) faces, at its crystal's own lattice, bare. What changes is the thickness.", "A free film of a compound in the phase monoclinic (P2₁/c) with (011) faces, 16 layers of cations thick, at its crystal's own lattice, bare. What changes is the compound.", "A free film of ZrO2 with faces that come from the fluorite cube's {110}, 16 layers of cations thick, at its crystal's own lattice, bare. What changes is the phase and its face."], "method": "Plane-wave PAW DFT in VASP 6.6.1, with static nuclei and a 600 eV cutoff, on a neutral periodic film of Zr32O64 with 14 Å of vacuum and a dipole correction. It was cut from the crystal's r²SCAN+rVV10 structure (indexed on a cell of 5.130, 5.234 and 5.291 Å at 90.0°, 99.1° and 90.0°), with a face of 5.130 × 7.442 Å at 83.5°. Energies are on a 3×1 k-mesh that is shifted off Γ. Levels are on a 2×2 one with Γ, which can miss a band's edge, and so are HSE06's energies, as differences from r²SCAN+rVV10's. One-shot HSE06 is HSE06's energy and levels on r²SCAN+rVV10's orbitals, without self-consistency. There is no vibrational energy, substrate or electrode. The learned potential PET-MAD, with an electrostatic term of ours, relaxed 237 arrangements of a face on 1 cut between the layers of cations, with the inside held, and then 10 whole films. It also relaxed 7 starts made from the forms that like films take at another thickness or strain, in a smaller cell or in a like compound. With steps from PET-MAD, r²SCAN+rVV10 relaxed 1 structure. No larger cell was searched, and no other phase unless this film or a like one fell into it. Every atom was free, with no symmetry. The other functionals' values are single points on that structure and on its crystal's. By our own marks, a film keeps its phase if at most a twentieth of its middle layers' bonds break, as few are new, and as vectors they lie within 0.42 Å of the crystal's on average. A bond that moves by over 1.2 Å counts as broken.", "known_errors": ["r²SCAN+rVV10's bare surface energies, as means over Wulff shapes, against 17 measured on oxides, nearly all by calorimetry on powders: 28% off on average (our mark is 25%), and 7 are too large in size; the changes between them are 79% off (mark 50%), and 37 of 49 go the right way. This missed our marks. The measurements disagree too: monoclinic ZrO2 has 3.45 J/m² by its heat of solution (Radha et al., 2009), and 1.93 by that of adsorbing water (Drazin and Castro, 2015).", "r²SCAN+rVV10's shifts of the outer atoms, against 18 from diffraction on TiO2, Al2O3, MgO and ZnO: 64% off on average (our mark is 40%), and 12 are too large in size; 16 of 18 have the right sign. This missed our marks.", "The crystals' ionisation energies in HSE06, one-shot or self-consistent, against 9 from photoemission on oxides and GaN: 7% off on average (our mark is 10%), and 3 are too large in size; the changes between them are 71% off (mark 50%), and 24 of 27 go the right way. This missed our marks.", "A search with twice the effort, from another seed, found a lower form, by over 0.02 J/m², in 0 of 40 bare films that keep their phase. The largest gain was 0.00 J/m², or 0% of their mean surface energy.", "The records give the forms so found, but a film with no such start may have missed as much.", "In PBEsol, Quantum ESPRESSO's energies for each area differ from VASP's by 1.1% on average, in 82 of our bare films.", "On average over the 319 of our bare ZrO2 films that had both, one-shot HSE06 differs from self-consistent HSE06 by 0.2% in the energy for each area, +0.05 eV (+0.6%) in the ionisation energy and +0.12 eV (+2.4%) in the gap."], "thickness_at_the_crystal's_density_nm": 2.96, "r²SCAN+rVV10_phase": "Of the 112 bonds that its middle has as cut, it has broken 0, and it has made 0 new. As vectors they lie 0.01 Å from the crystal's. The coordination there is 6.7. So it keeps its phase.", "energies": {"about": "The film's energy over that of its crystal, for the area of its two faces, so it's their mean.", "surface_energy_J_per_m2": {"r²SCAN+rVV10": 1.802, "r²SCAN": 1.586, "PBEsol": 1.489, "LDA": 1.69, "one-shot HSE06": 1.484, "spread_as_percent_of_the_main_value": 18}, "the_compound's_usual_phase": "monoclinic (P2₁/c)", "the_film's_energy_over_that_phase's_crystal_meV_per_cation": {"r²SCAN+rVV10": 266.6, "r²SCAN": 234.7, "PBEsol": 220.4, "LDA": 250.1, "one-shot HSE06": 219.6}}, "r²SCAN+rVV10_stress": {"about": "The film's stress beyond its crystal's, as the mean of its two faces. It's positive where a face would shrink, and x is along the cell's first axis.", "surface_stress_N_per_m": {"xx": -1.33, "yy": 2.07, "xy": 0.2}}, "levels_eV": {"the_top's_vacuum_over_the_bottom's": {"r²SCAN+rVV10": 0.0, "r²SCAN": 0.0, "PBEsol": 0.0, "LDA": 0.0}, "about_the_edges": "Against the vacuum beside each face. The film's own edges are its last filled and first empty levels, wherever in the film they lie. The crystal's edges are those of the bulk, placed by the mean potential at the middle layers' cations, so they leave out surface states and confinement.", "the_film's_own_edges": {"r²SCAN+rVV10": {"top": {"ionisation_energy": 6.3, "electron_affinity": 2.13}, "bottom": {"ionisation_energy": 6.3, "electron_affinity": 2.13}, "gap": 4.17}, "one-shot HSE06": {"top": {"ionisation_energy": 7.03, "electron_affinity": 1.7}, "bottom": {"ionisation_energy": 7.03, "electron_affinity": 1.69}, "gap": 5.34}}, "the_crystal's_edges": {"r²SCAN+rVV10": {"top": {"ionisation_energy": 6.28, "electron_affinity": 2.14}, "bottom": {"ionisation_energy": 6.28, "electron_affinity": 2.14}, "gap": 4.15}, "one-shot HSE06": {"top": {"ionisation_energy": 7.01, "electron_affinity": 1.7}, "bottom": {"ionisation_energy": 7.01, "electron_affinity": 1.7}, "gap": 5.31}}}, "r²SCAN+rVV10_structure": {"about": "Coordinations are Hoppe's effective ones, with their weighted bond lengths. An anion's charge is Bader's, with its hydrogens'. A face's anions are those down to 1.2 Å under its outer layer of cations.", "space_group_within_0.05_A": "P-1", "its_cut_leaves_two_like_faces": true, "the_crystal": {"coordination": 6.7, "bond_A": 2.143, "bader_charge_e": 2.67, "anions": ["4 O on 3 cations at 2.10 Å, -1.31 e", "4 O on 4 cations at 2.21 Å, -1.36 e"]}, "layers_of_cations_from_the_top": {"coordination": [5.2, 6.4, 6.8, 6.7, 6.8, 6.7, 6.7, 6.7, 6.7, 6.7, 6.7, 6.8, 6.7, 6.8, 6.4, 5.2], "bond_A": [2.078, 2.138, 2.141, 2.145, 2.143, 2.143, 2.143, 2.143, 2.143, 2.143, 2.143, 2.143, 2.145, 2.141, 2.138, 2.078], "bader_charge_e": [2.6, 2.66, 2.67, 2.67, 2.68, 2.67, 2.67, 2.67, 2.67, 2.67, 2.67, 2.68, 2.67, 2.67, 2.66, 2.6]}, "spacings_between_them_A": [1.288, 2.27, 1.509, 2.165, 1.543, 2.15, 1.552, 2.148, 1.552, 2.15, 1.543, 2.165, 1.51, 2.27, 1.287], "their_changes_from_the_crystal's_percent": [-17.0, 5.8, -2.7, 0.9, -0.6, 0.2, 0.0, 0.1, 0.0, 0.2, -0.6, 0.9, -2.7, 5.8, -17.0], "each_face's_anions_and_any_foreign_ones_inside": {"top": ["1 O on 2 cations at 1.98 Å, -1.22 e", "4 O on 3 cations at 2.14 Å, -1.33 e"], "bottom": ["1 O on 2 cations at 1.98 Å, -1.22 e", "4 O on 3 cations at 2.14 Å, -1.33 e"]}, "cell_A": [[5.13, 0.0, 0.0], [0.84, 7.395, 0.0], [0.0, 0.0, 42.2]], "fractional_positions": {"O": "0.9310 0.4950 0.8345; 0.5027 0.1301 0.8319; 0.4250 0.6522 0.8278; 0.9186 0.8583 0.8110; 0.0800 0.1694 0.8038; 0.5891 0.3699 0.7853; 0.4806 0.8864 0.7817; 0.1168 0.5126 0.7782; 0.9916 0.9974 0.7476; 0.6247 0.6277 0.7437; 0.5222 0.1450 0.7401; 0.0216 0.3443 0.7199; 0.1724 0.6647 0.7177; 0.6669 0.8666 0.6978; 0.5668 0.3851 0.6948; 0.1950 0.0078 0.6909; 0.0763 0.5006 0.6597; 0.7071 0.1247 0.6559; 0.6055 0.6434 0.6525; 0.1035 0.8441 0.6320; 0.2524 0.1650 0.6309; 0.7490 0.3655 0.6105; 0.6484 0.8853 0.6072; 0.2777 0.5073 0.6034; 0.1597 0.0018 0.5720; 0.7891 0.6239 0.5683; 0.6882 0.1435 0.5648; 0.1858 0.3440 0.5443; 0.3339 0.6650 0.5434; 0.8313 0.8654 0.5229; 0.7305 0.3853 0.5195; 0.3598 0.0069 0.5157; 0.2419 0.5021 0.4843; 0.8711 0.1237 0.4805; 0.7703 0.6436 0.4771; 0.2679 0.8439 0.4566; 0.4159 0.1650 0.4557; 0.9134 0.3655 0.4352; 0.8127 0.8851 0.4317; 0.4419 0.5070 0.4280; 0.3241 0.0017 0.3966; 0.9533 0.6236 0.3928; 0.8527 0.1435 0.3895; 0.3493 0.3440 0.3691; 0.4982 0.6649 0.3680; 0.9963 0.8657 0.3475; 0.8945 0.3843 0.3441; 0.5254 0.0083 0.3403; 0.4066 0.5013 0.3091; 0.0350 0.1240 0.3052; 0.9348 0.6425 0.3022; 0.4293 0.8444 0.2823; 0.5801 0.1648 0.2801; 0.0796 0.3642 0.2599; 0.9771 0.8814 0.2563; 0.6102 0.5118 0.2524; 0.4849 0.9962 0.2218; 0.1212 0.6228 0.2183; 0.0127 0.1391 0.2147; 0.5218 0.3395 0.1962; 0.6834 0.6506 0.1890; 0.1769 0.8568 0.1722; 0.0993 0.3790 0.1681; 0.6707 0.0140 0.1656", "Zr": "0.2820 0.9226 0.8219; 0.2739 0.3897 0.8203; 0.7592 0.6235 0.7962; 0.7502 0.0974 0.7850; 0.3566 0.4234 0.7407; 0.3571 0.8780 0.7329; 0.8334 0.1306 0.7046; 0.8378 0.5892 0.6975; 0.4348 0.9206 0.6532; 0.4398 0.3793 0.6463; 0.9151 0.6298 0.6169; 0.9217 0.0890 0.6095; 0.5159 0.4205 0.5659; 0.5226 0.8788 0.5586; 0.9970 0.1301 0.5291; 0.0038 0.5887 0.5218; 0.5979 0.9204 0.4782; 0.6047 0.3788 0.4709; 0.0790 0.6301 0.4414; 0.0858 0.0885 0.4341; 0.6800 0.4200 0.3905; 0.6867 0.8792 0.3831; 0.1618 0.1298 0.3537; 0.1668 0.5885 0.3468; 0.7639 0.9201 0.3025; 0.7682 0.3786 0.2954; 0.2447 0.6313 0.2671; 0.2452 0.0857 0.2592; 0.8516 0.4117 0.2150; 0.8425 0.8855 0.2038; 0.3279 0.1194 0.1797; 0.3198 0.5865 0.1781"}}, "run_times": ["a crystal's r²SCAN+rVV10 relaxation in VASP, with steps from PET-MAD (12 atoms): 274 s on 16 vCPUs (AMD EPYC).", "a search of the faces with the learned potential PET-MAD, 2 runs (96 atoms): 157 to 241 s each on 16 vCPUs (AMD EPYC).", "a film's r²SCAN+rVV10 relaxation in VASP, with steps from PET-MAD (96 atoms): 1,734 s on 32 vCPUs (Intel Xeon).", "relaxations with the learned potential PET-MAD, 2 runs (96 atoms): 55 to 65 s each on 8 vCPUs (AMD EPYC, Intel Xeon).", "a film's single points in VASP, in r²SCAN+rVV10, r²SCAN, PBEsol and the LDA, with Bader's charges by critic2 (96 atoms): 4,437 s on 32 vCPUs (Intel Xeon).", "a film's one-shot HSE06 single point in VASP, after one in r²SCAN+rVV10 (96 atoms): 3,743 s on 32 vCPUs (Intel Xeon).", "a crystal's single points in VASP, in r²SCAN+rVV10, r²SCAN, PBEsol and the LDA, with Bader's charges by critic2 (12 atoms): 224 s on 8 vCPUs (AMD EPYC).", "a crystal's one-shot HSE06 single point in VASP, after one in r²SCAN+rVV10, 2 runs (12 atoms): 176 to 197 s each on 8 vCPUs (AMD EPYC).", "a crystal's single points in VASP, in r²SCAN+rVV10, r²SCAN, PBEsol and the LDA, with Bader's charges by critic2 (12 atoms): 179 s on 16 vCPUs (AMD EPYC)."]}